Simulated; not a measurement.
{"series": "Core levels after adsorption of compounds of Ta on Ir(111), with a quarter layer of O in fcc hollows (2×2)", "what_changes": "the ligands", "about": "These values are gathered from the members' own records, and the series may have further members that aren't given here. A pair of members is compared in the methods that have both. The methods disagree on it if two put it in opposite orders, each by more than any stated margin, and it's otherwise too close to tell if one is within that margin. Signs are counted likewise. A percentage is null where the mean size is within the margin. Agreement between methods doesn't show that they're right.", "quantities": [{"quantity": "Ta 4f7/2 binding energy from the Fermi level, in eV", "methods_and_checks": ["Plane-wave PAW DFT in VASP 6.6.1, as the difference of total energies with and without a core hole, corrected on a surface for the hole's periodic images. Each functional takes the same structure, which r²SCAN+rVV10 in our DFT code relaxed, mostly from a learned potential's proposal. Each element's binding energies are tied to one measured line, so the functionals' agreement on their size shows little, and it's their changes between members that test them. The runs have a frozen core, and on our test molecules r²SCAN's 2p shifts of Al, Si, P and S were on average 6 to 7% larger than all-electron PySCF's, by up to 0.6 eV, and some metals' were off by as large a share or more. A small shift whose initial- and final-state parts nearly cancel can be off by a larger one. A member with unlike atoms of an element gives the sort that its note names. Unless the quantity names an element, that atom can be of another element from one member to the next, as the one that binds comes first. Outside metals each face has its own zero, its vacuum level, so a change of binding energy between faces includes that of their potentials, and spectra wouldn't show it as it stands. Members can differ in their site and coverage, and their own records have the known errors."], "members": [{"member": "TaF5", "note": "4f7/2 of Ta in TaF5, bonded to 5 F, and to O of the surface; its sort is unchecked against measurements", "r²SCAN": 25.66, "RPBE": 25.31, "PBEsol": 25.15}, {"member": "TaCl5", "note": "4f7/2 of Ta in TaCl5, bonded to 5 Cl, and to O of the surface; its sort is unchecked against measurements", "r²SCAN": 24.9, "RPBE": 24.58, "PBEsol": 24.45}, {"member": "Ta(NMe2)5", "note": "4f7/2 of Ta in Ta(NMe2)5, bonded to 5 N; its sort is unchecked against measurements", "r²SCAN": 24.42, "RPBE": 24.15, "PBEsol": 23.97}], "agreement": {"margin": 0.1, "all methods": {"on_each_member's_sign": {"agree": 3, "disagree": 0}, "on_each_pair's_order": {"agree": 3, "disagree": 0}}, "RPBE against r²SCAN": {"on_each_member's_sign": {"agree": 3, "disagree": 0}, "on_each_pair's_order": {"agree": 3, "disagree": 0}, "mean_difference": -0.313, "mean_absolute_difference_as_percent_of_the_mean_size": 1.3, "mean_absolute_difference_in_changes_between_members_as_percent_of_their_mean_size": 6.5}, "PBEsol against r²SCAN": {"on_each_member's_sign": {"agree": 3, "disagree": 0}, "on_each_pair's_order": {"agree": 3, "disagree": 0}, "mean_difference": -0.47, "mean_absolute_difference_as_percent_of_the_mean_size": 1.9, "mean_absolute_difference_in_changes_between_members_as_percent_of_their_mean_size": 4.8}}}, {"quantity": "shift of the named atom's line from the free molecule's, in eV", "methods_and_checks": ["Plane-wave PAW DFT in VASP 6.6.1, as the difference of total energies with and without a core hole, corrected on a surface for the hole's periodic images. Each functional takes the same structure, which r²SCAN+rVV10 in our DFT code relaxed, mostly from a learned potential's proposal. Each element's binding energies are tied to one measured line, so the functionals' agreement on their size shows little, and it's their changes between members that test them. The runs have a frozen core, and on our test molecules r²SCAN's 2p shifts of Al, Si, P and S were on average 6 to 7% larger than all-electron PySCF's, by up to 0.6 eV, and some metals' were off by as large a share or more. A small shift whose initial- and final-state parts nearly cancel can be off by a larger one. A member with unlike atoms of an element gives the sort that its note names. Unless the quantity names an element, that atom can be of another element from one member to the next, as the one that binds comes first. Outside metals each face has its own zero, its vacuum level, so a change of binding energy between faces includes that of their potentials, and spectra wouldn't show it as it stands. Members can differ in their site and coverage, and their own records have the known errors."], "members": [{"member": "TaF5", "note": "4f7/2 of Ta in TaF5, bonded to 5 F, and to O of the surface; counted from free TaF5's Ta bonded to 5 F; its sort is unchecked against measurements", "r²SCAN": -4.61, "RPBE": -4.55, "PBEsol": -4.45}, {"member": "TaCl5", "note": "4f7/2 of Ta in TaCl5, bonded to 5 Cl, and to O of the surface; counted from free TaCl5's Ta bonded to 5 Cl; its sort is unchecked against measurements", "r²SCAN": -3.23, "RPBE": -3.26, "PBEsol": -3.07}, {"member": "Ta(NMe2)5", "note": "4f7/2 of Ta in Ta(NMe2)5, bonded to 5 N; counted from free Ta(NMe2)5's Ta bonded to 5 N; its sort is unchecked against measurements", "r²SCAN": 0.75, "RPBE": 0.62, "PBEsol": 0.81}], "agreement": {"margin": 0.1, "all methods": {"on_each_member's_sign": {"agree": 3, "disagree": 0}, "on_each_pair's_order": {"agree": 3, "disagree": 0}}, "RPBE against r²SCAN": {"on_each_member's_sign": {"agree": 3, "disagree": 0}, "on_each_pair's_order": {"agree": 3, "disagree": 0}, "mean_difference": -0.0333, "mean_absolute_difference_as_percent_of_the_mean_size": 2.6, "mean_absolute_difference_in_changes_between_members_as_percent_of_their_mean_size": 3.5}, "PBEsol against r²SCAN": {"on_each_member's_sign": {"agree": 3, "disagree": 0}, "on_each_pair's_order": {"agree": 3, "disagree": 0}, "mean_difference": 0.127, "mean_absolute_difference_as_percent_of_the_mean_size": 4.4, "mean_absolute_difference_in_changes_between_members_as_percent_of_their_mean_size": 1.9}}}, {"quantity": "shift from the substrate's own line, of a surface atom that the species has changed, in eV", "methods_and_checks": ["Plane-wave PAW DFT in VASP 6.6.1, as the difference of total energies with and without a core hole, corrected on a surface for the hole's periodic images. Each functional takes the same structure, which r²SCAN+rVV10 in our DFT code relaxed, mostly from a learned potential's proposal. Each element's binding energies are tied to one measured line, so the functionals' agreement on their size shows little, and it's their changes between members that test them. The runs have a frozen core, and on our test molecules r²SCAN's 2p shifts of Al, Si, P and S were on average 6 to 7% larger than all-electron PySCF's, by up to 0.6 eV, and some metals' were off by as large a share or more. A small shift whose initial- and final-state parts nearly cancel can be off by a larger one. A member with unlike atoms of an element gives the sort that its note names. Unless the quantity names an element, that atom can be of another element from one member to the next, as the one that binds comes first. Outside metals each face has its own zero, its vacuum level, so a change of binding energy between faces includes that of their potentials, and spectra wouldn't show it as it stands. Members can differ in their site and coverage, and their own records have the known errors."], "members": [{"member": "TaF5", "note": "4f7/2 of surface Ir bonded to 9 Ir, and to F of the species; its sort is unchecked against measurements", "r²SCAN": -0.26, "RPBE": -0.26, "PBEsol": -0.24}, {"member": "TaCl5", "note": "4f7/2 of surface Ir bonded to 9 Ir, and to Cl of the species; its sort is unchecked against measurements", "r²SCAN": -0.32, "RPBE": -0.31, "PBEsol": -0.29}, {"member": "Ta(NMe2)5", "note": "4f7/2 of surface Ir bonded to H and 9 Ir; its sort is unchecked against measurements", "r²SCAN": -0.52, "RPBE": -0.51, "PBEsol": -0.49}], "agreement": {"margin": 0.1, "all methods": {"on_each_member's_sign": {"agree": 3, "disagree": 0}, "on_each_pair's_order": {"agree": 2, "disagree": 0, "too_close_to_tell": 1}}, "RPBE against r²SCAN": {"on_each_member's_sign": {"agree": 3, "disagree": 0}, "on_each_pair's_order": {"agree": 2, "disagree": 0, "too_close_to_tell": 1}, "mean_difference": 0.00667, "mean_absolute_difference_as_percent_of_the_mean_size": 1.8, "mean_absolute_difference_in_changes_between_members_as_percent_of_their_mean_size": 3.8}, "PBEsol against r²SCAN": {"on_each_member's_sign": {"agree": 3, "disagree": 0}, "on_each_pair's_order": {"agree": 2, "disagree": 0, "too_close_to_tell": 1}, "mean_difference": 0.0267, "mean_absolute_difference_as_percent_of_the_mean_size": 7.3, "mean_absolute_difference_in_changes_between_members_as_percent_of_their_mean_size": 3.8}}}]}